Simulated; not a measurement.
{"formula": "RhCuAg", "space_group": "P4/nmm", "property": "optical response and colour of a metal", "method": {"name": "r²SCAN", "program": "dft", "known_error": "In our tests on 21 metals, its reflectance near 633 nm missed the measured one by 4 percentage points in the median, but by 19 to 28 in copper, TiN and AuAl₂, and in an earlier test by 38 in VN."}, "notes": ["The spectrum is that of independent particles, without local fields or spin–orbit coupling. The free electrons' damping isn't calculated, but taken as 0.1 eV. The transitions between bands are smeared by 0.1 eV, and their lifetimes, which would smooth peaks and dips, are left out.", "A reflectance is a flat surface's at normal incidence, and the colour is that of its mirror reflection in daylight. They and ε are means over polarisations. The film is free-standing and has that mean ε, and the sunlight is AM1.5G. The sphere is far smaller than the wavelength, and a value for a range is a mean over photon energy.", "r²SCAN puts the filled d bands of Cu and Ag too high, so any transitions from them begin too low, in a true metal by some tenths of an eV.", "The lowest plasmon is taken as the first energy at which ε₁ rises through zero with an ε₂ under 2, or under 5 if that zero is sharp."], "structure": {"origin_choice": 2, "cell": {"a": 2.748, "c": 11.26}, "sites": [["Rh", "2c", 0.25, 0.25, 0.0784], ["Cu", "2c", 0.25, 0.25, 0.7659], ["Ag", "2c", 0.25, 0.25, 0.402]], "relaxed_in": "r²SCAN", "starting_structure": "a calculated one from the Alexandria database"}, "values": {"unscreened_plasma_energy_of_free_electrons_eV": 5.3, "least_unscreened_plasma_energy_over_polarisations_eV": 4.3, "polarisation_of_plasmon_and_onset": "across c", "lowest_plasmon_eV": null, "interband_onset_eV": null, "reflectance_percent": {"450 nm": 67, "550 nm": 70, "633 nm": 74, "650 nm": 74}, "permittivity_at_633_nm": {"ε1": -18, "ε2": 21}, "interband_ε2": {"0.5 eV": 133, "0.75 eV": 83, "1 eV": 62, "1.25 eV": 46, "1.5 eV": 30, "2 eV": 20, "3 eV": 10, "5 eV": 4.0}, "plasmonic_quality_−ε1/ε2_at_633_nm": 0.84, "colour_CIELAB": {"L*": 87, "a*": 2, "b*": 3, "C*": 3}, "sunlight_absorbed_by_an_opaque_piece_percent": 26, "daylight_through_a_10_nm_film_percent": 21, "width_of_hyperbolic_range_eV": 0.0, "absorption_of_a_small_sphere_in_water_um2_per_um3": {"400 to 700 nm": 14, "700 to 1350 nm": 2.8}, "mean_interband_ε2_from_800_to_2500_nm": 66}, "ground_state": {"method": "r²SCAN", "program": "dft", "energy_above_hull_meV_per_atom": 70, "magnetic_order": "none"}, "notes_on_the_results": {"notes": ["The free electrons' plasma energy is 5.30 eV (5.7 across c and 4.3 along c). The plasmon is given for light polarised across c, where the crystal conducts best. That polarisation's ε₁ first rises through zero at 8.68 eV, but with an ε₂ of 2.1 that is too damped to count as a plasmon. With such a loss a zero counts only if its width is under a fifth of its energy, and this one's width is 4.51 eV. That polarisation has no plasmon up to 24 eV.", "For light polarised across c, the ε₂ of the transitions between bands is already over 1 at 0.3 eV, the lowest energy that is looked at, so no onset is given.", "At 633 nm, depending on the polarisation, it reflects 76% across c and 69% along c, a contrast of 6 points by the unrounded values.", "The absorption of a small sphere of it in water has no strong, clear peak between 0.5 and 5 eV, but rises to 122 μm² per μm³ by 5 eV. The sphere's plasmon needs ε₁ near −3.5 and a small ε₂."]}, "run_times": {"this_property": ["r²SCAN single point with independent-particle optics (6 atoms, 676 k-points, 338-point k-mesh for the optics, 94 bands, k·p interpolation between the k-points): 73 s on 4 vCPUs (AMD EPYC)."]}}